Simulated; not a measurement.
{"defect": "interstitial O", "place": "5.6 Å into the amorphous Al₂O₃ from interface 2, β-Ga₂O₃(-201) over amorphous Al₂O₃", "stack": "amorphous Al₂O₃ on β-Ga₂O₃(-201)", "series": ["interstitial O in a stack of amorphous Al₂O₃ on β-Ga₂O₃(-201), by its depth at interface 1, β-Ga₂O₃(-201) under amorphous Al₂O₃"], "model": "The clean cell has 270 atoms and is 10.6 × 10.6 Å in the plane. It repeats 14 Å of β-Ga₂O₃ and 11 Å of amorphous Al₂O₃, with no vacuum. The periodic stack has 14 Å of β-Ga₂O₃(-201), at its own lattice, and 11 Å of amorphous Al₂O₃, with two abrupt interfaces and no hydrogen. The glass was melted and quenched between the crystal's faces, with springs to keep the crystal whole, on the learned potential NEP89, and then annealed on the learned potential PET-MAD, while a restraint kept the layers from polarising along the normal. This one was chosen from 8 that r²SCAN relaxed, by their energies, gaps, built-in fields and odd coordinations. r²SCAN aged it by keeping whichever of 350 local disturbances lowered it, and relaxed its atoms and its period. It keeps a mean in-plane tension of 4 GPa, the interfaces' own included. It is one model of many possible local structures. The Al₂O₃ has partly ordered, following the crystal, with its O in five planes, so it is no true glass, though its band edges are taken as the glass's.", "method": "Plane-wave PAW DFT in our DFT code, with waves that fade out about a cutoff of 510 eV and end at 561, the one k-point (¼, ¼, ¼) and 0.01 eV of Gaussian smearing. The meta-GGA r²SCAN and the screened hybrid HSE06 each relaxed all the atoms, at a fixed lattice. The learned potential PET-MAD, which knows no charge, relaxed 76 starts near this site and proposed 31 forms. Rough neutral single points, and then the relaxed states' orbitals, suggested which charges could be stable with the Fermi level between about 0.5 and 5.8 eV on HSE06's scale below. No charge past ±4 was tried, nor past ±2 in a cell that differs from the clean one only by an O atom or an added H. r²SCAN relaxed the likeliest forms, and some that were built by rule, with the charge +2, +1, 0, −1 or −2. In each charge that it held, it also relaxed any new form among the lowest two that another learned potential found from those forms and 32 or more distortions. That search had two rounds, whose starts and forms are counted together, repeats included. The second had more and other distortions, and handed up to twice as many forms to r²SCAN. HSE06 relaxed the lowest of them and further starts, with the charge +2, +1, 0, −1 or −2. Each charge's lowest state was then solved again, in every functional, with a free spin and a search for lower electronic states. A charge counts only if it stays at the defect. Its periodic images are removed by this study's own solution of Komsa and Pasquarello's model, with a Gaussian charge and a fitted dipole between layers of calculated permittivity, lined up at the far atoms. As a check, HSE06 relaxed each state again in a cell of twice the area, without that search. A layer's band edges are calculated apart, in the same functional on a k-mesh, and lined up by the potential at its inner atoms. They are the bulk material's, and lack a thin layer's confinement, though a monolayer's are those of the lone sheet. A crystal's have r²SCAN's shift from spin–orbit coupling, which nothing else has, and a glass's lie in the tails of its bands. No energy has vibrations or temperature.", "known_errors": "Against 10 measured levels of dangling bonds at Si and SiC under SiO₂, HSE06 was 0.58 eV off on average (28% of the gap). That failed our check, as it did no better between like cases than predicting no change. On Si its +1/0 levels were on average 0.31 eV too low (28%), and its 0/−1 levels 0.13 eV too high (12%). On SiC those of a C adatom over a second-layer C, which may not be the measured centre, were 2.01 eV too high (62%). Against 46 measured levels of main-group defects in bulk crystals, placed in the middle of such stacks' channels, HSE06 gave a value for 43, and was 0.13 eV off on average (7% of the gap). That missed our marks, but beat predicting no change between like cases. Against 24 measured levels of transition metals placed likewise, HSE06 was 0.18 eV off on average (13% of the gap). That passed our check. Against 9 measured levels in insulators, which are less surely assigned, HSE06 gave a value for 7, and was 0.54 eV off on average (8% of the insulator's calculated gap), mostly too low. That missed our marks, but beat predicting no change between like cases. Against 36 measured valence offsets at insulators, HSE06 was 0.73 eV off on average (36% of their size), mostly too low. That missed our marks, but beat predicting no change between like cases. HSE06's isotropic hyperfine couplings were a median of 22% from 9 measured ones. That missed our marks, but beat predicting no change between like cases. This stack's HSE06 barrier for holes from β-Ga₂O₃ into amorphous Al₂O₃, as a mean over its interfaces, is 0.77 eV (14% of the latter layer's calculated gap) under the median of 3 laboratories' measurements, which span 0.8 eV. A 4×4 k-mesh moved r²SCAN's formation energies of seven defects by up to 0.03 eV (about 1%) in a stack on Si that is 12 Å wide, and a Si vacancy's by 0.18 eV (about 5%) in one of 11 Å. The search for forms had one round unless the method says two, and it can miss a lower one, above all in a glass. After one round, a harder search put some charge over 0.1 eV lower in r²SCAN in 18 of 70 random defects, by 0.55 eV on average (19% of those formation energies) and up to 1.3. After two, a third round did so in 8 of 50 others, by 0.47 eV on average (23% of those formation energies) and up to 1.0. A state with fewer than two unpaired electrons had our DFT code's light search for lower electronic states, and its standard one lowered none of 180 such states. In 139 defects, VASP's r²SCAN levels on the same structures differed by 0.02 eV on average (0.8% of the first layer's HSE06 gap).", "notes": ["In HSE06's charge −1 and −2 the added atom has displaced one of the stack's own, which leaves O208 as the interstitial. ", "A cell of twice the area moves HSE06's energy of charge −2 by +0.24 eV, so the values aren't converged to better than that.", "The defect may have further levels in its own layer's wider gap, since a charge whose orbital lies in the bands of β-Ga₂O₃ can't be kept on it here.", "A level within about 1 eV of an edge of amorphous Al₂O₃ may be that of a carrier which the glass traps by itself, beside the defect.", "In charge −1 it lies 1.0 Å into the amorphous Al₂O₃ from interface 2, β-Ga₂O₃(-201) over amorphous Al₂O₃.", "In charge −2 it lies 1.1 Å into the amorphous Al₂O₃ from interface 2, β-Ga₂O₃(-201) over amorphous Al₂O₃.", "In HSE06 the valence band of amorphous Al₂O₃ reaches into the gap of β-Ga₂O₃, to 0.71 eV, so a level or a Fermi level under that lies in that band."], "conventions": "Edges, levels and orbitals count from each functional's own valence edge of β-Ga₂O₃, where that layer comes nearest to the defect. A formation energy has the Fermi level there, and exchanges atoms with O₂ molecules. Atoms keep their numbers in the clean stack. The near atoms' places count from the defect's centre, with z across the layers. Each is at its periodic image nearest that, so a bond may cross the cell's edge. An IAO charge is an atom's charge in our DFT code's intrinsic atomic orbitals. A distortion includes any shift of whole layers against each other, which so small a cell can exaggerate.", "band_edges_eV": {"HSE06": {"β-Ga₂O₃": {"valence": 0.0, "conduction": 4.19}, "amorphous Al₂O₃": {"valence": 0.71, "conduction": 6.15}}, "HISS": {"β-Ga₂O₃": {"valence": 0.0, "conduction": 5.35}, "amorphous Al₂O₃": {"valence": 0.77, "conduction": 7.27}}, "TASK": {"β-Ga₂O₃": {"valence": 0.0, "conduction": 4.22}, "amorphous Al₂O₃": {"valence": 0.74, "conduction": 6.86}}, "r²SCAN": {"β-Ga₂O₃": {"valence": 0.0, "conduction": 3.02}, "amorphous Al₂O₃": {"valence": 0.69, "conduction": 5.06}}, "G₀W₀ from HSE06, in the bulk crystal, on HSE06's scale, with no like correction to the defect's levels": {"known_error": "G₀W₀'s edges aren't shown to be better than the hybrids'. It has no vertex terms or vibrations, its gap of Si is 1.41 eV, or 26% over the 1.12 measured at room temperature, and a start from r²SCAN made seven crystals' gaps 6 to 15% narrower.", "β-Ga₂O₃": {"valence": -1.09, "conduction": 4.38}}}, "lowest held charges as the Fermi level rises through the gap of β-Ga₂O₃": {"HSE06": ["+2", "+1", "0", "−2"], "HISS": ["+2", "+1", "0", "−2"], "TASK": ["+2", "+1", "0", "−1", "−2"], "r²SCAN": ["+2", "+1", "0", "−2"]}, "charge_transition_levels": [{"charges": "+2/+1", "eV": {"HSE06": 1.14, "HISS": 1.64, "TASK": 0.36, "r²SCAN": 0.23}, "against β-Ga₂O₃": {"in the gap": ["HSE06", "HISS", "TASK", "r²SCAN"]}, "in_HSE06": {"both_charges_can_be_the_lowest": true, "mass_weighted_distortion_angstrom_root_u": 8.7, "note": "The two charges differ in their bonds, so the distortion and any relaxation energy include that rebonding, which may have a barrier.", "from the edges of β-Ga₂O₃, eV": {"over_valence": 1.14, "under_conduction": 3.05}, "from the edges of amorphous Al₂O₃, eV": {"over_valence": 0.42, "under_conduction": 5.01}, "eV in a cell of twice the area": 1.08}}, {"charges": "+1/0", "eV": {"HSE06": 1.94, "HISS": 2.51, "TASK": 1.24, "r²SCAN": 1.09}, "against β-Ga₂O₃": {"in the gap": ["HSE06", "HISS", "TASK", "r²SCAN"]}, "in_HSE06": {"both_charges_can_be_the_lowest": true, "mass_weighted_distortion_angstrom_root_u": 14.3, "note": "The two charges differ in their bonds, so the distortion and any relaxation energy include that rebonding, which may have a barrier.", "from the edges of β-Ga₂O₃, eV": {"over_valence": 1.94, "under_conduction": 2.26}, "from the edges of amorphous Al₂O₃, eV": {"over_valence": 1.22, "under_conduction": 4.22}, "at the fixed atoms of charge +1": {"vertical_level_eV": 4.57, "relaxation_energy_eV": 2.63}, "eV in a cell of twice the area": 1.94}}, {"charges": "0/−1", "eV": {"HSE06": 2.99, "HISS": 3.81, "TASK": 1.29, "r²SCAN": 1.76}, "against β-Ga₂O₃": {"in the gap": ["HSE06", "HISS", "TASK", "r²SCAN"]}, "in_HSE06": {"both_charges_can_be_the_lowest": false, "mass_weighted_distortion_angstrom_root_u": 12.6, "note": "The two charges differ in their bonds, so the distortion and any relaxation energy include that rebonding, which may have a barrier.", "from the edges of β-Ga₂O₃, eV": {"over_valence": 2.99, "under_conduction": 1.2}, "from the edges of amorphous Al₂O₃, eV": {"over_valence": 2.28, "under_conduction": 3.16}, "at the fixed atoms of charge −1": {"vertical_level_eV": 0.49, "relaxation_energy_eV": 2.5}, "eV in a cell of twice the area": 3.0}}, {"charges": "0/−2", "eV": {"HSE06": 2.66, "HISS": 3.39, "TASK": 1.4, "r²SCAN": 1.65}, "against β-Ga₂O₃": {"in the gap": ["HSE06", "HISS", "TASK", "r²SCAN"]}, "in_HSE06": {"both_charges_can_be_the_lowest": true, "mass_weighted_distortion_angstrom_root_u": 11.6, "note": "The two charges differ in their bonds, so the distortion and any relaxation energy include that rebonding, which may have a barrier.", "from the edges of β-Ga₂O₃, eV": {"over_valence": 2.66, "under_conduction": 1.53}, "from the edges of amorphous Al₂O₃, eV": {"over_valence": 1.95, "under_conduction": 3.49}, "eV in a cell of twice the area": 2.77}}, {"charges": "−1/−2", "eV": {"HSE06": 2.33, "HISS": 2.97, "TASK": 1.51, "r²SCAN": 1.55}, "against β-Ga₂O₃": {"in the gap": ["HSE06", "HISS", "TASK", "r²SCAN"]}, "in_HSE06": {"both_charges_can_be_the_lowest": false, "mass_weighted_distortion_angstrom_root_u": 6.9, "note": "The two charges differ in their bonds, so the distortion and any relaxation energy include that rebonding, which may have a barrier.", "from the edges of β-Ga₂O₃, eV": {"over_valence": 2.33, "under_conduction": 1.86}, "from the edges of amorphous Al₂O₃, eV": {"over_valence": 1.62, "under_conduction": 3.82}, "at the fixed atoms of charge −1": {"vertical_level_eV": 4.7, "relaxation_energy_eV": 2.36}, "at the fixed atoms of charge −2": {"vertical_level_eV": 0.73, "relaxation_energy_eV": 1.61}, "eV in a cell of twice the area": 2.54}}], "U = E(q+1) + E(q−1) − 2E(q), in eV, by q": {"+1": {"HSE06": 0.8, "HISS": 0.87, "TASK": 0.88, "r²SCAN": 0.86}, "0": {"HSE06": 1.06, "HISS": 1.3, "TASK": 0.06, "r²SCAN": 0.67}, "−1": {"HSE06": -0.66, "HISS": -0.85, "TASK": 0.22, "r²SCAN": -0.21}}, "charge_states": [{"charge": "+2", "formation_energy_eV": {"HSE06": -1.97, "HISS": -3.18, "r²SCAN": -0.27}, "in_HSE06": {"net_spin_moment_mu_B": 0, "atoms": [{"atom": "O271", "bonds_angstrom": {"O248": 1.428, "O230": 1.444}, "bond_angles_degrees": [102.4], "iao_charge": 0.03}, {"atom": "Al173", "bonds_angstrom": {"O228": 1.828, "O234": 1.86, "O212": 1.895, "O207": 1.906, "O237": 1.938}, "iao_charge": 1.32, "iao_charge_in_the_clean_stack": 1.3}, {"atom": "O248", "bonds_angstrom": {"O271": 1.428, "Al175": 1.957, "Al174": 2.17}, "bond_angles_degrees": [93.1, 104.6, 161.7], "iao_charge": -0.41, "iao_charge_in_the_clean_stack": -0.91}], "new_bonds_angstrom": {"Al175–O217": 1.97, "O230–O271": 1.44, "O248–O271": 1.43}, "broken_bonds_angstrom": {"Al173–O248": 2.48}, "largest_move_of_a_host_atom_angstrom": {"within 5 Å": 0.52, "beyond": 0.14}, "localised_orbitals": [{"eV": 0.03, "spin": "both", "filling": 1.0, "share_on_the_near_atoms": 0.83, "largest_shares": {"O271": 0.36, "O248": 0.27, "O230": 0.1}}], "included_correction_for_periodic_images_eV": 0.36, "near_atoms_angstrom": {"O259": [-0.12, 0.02, 1.16], "Al164": [-0.81, -1.58, 0.57], "O230": [0.89, -1.8, -0.49], "O262": [-0.65, -0.23, -2.05], "Al162": [1.2, -0.13, -1.89], "Al155": [-1.98, 0.45, -1.08], "Al168": [-0.89, 1.62, 1.55], "O222": [-2.44, -0.72, 0.19], "O215": [-1.71, 1.9, -0.14], "O271": [1.96, -1.71, 0.48], "O270": [2.63, 0.62, -0.93], "Al151": [-0.3, -0.54, 3.0], "O231": [1.09, 1.65, -2.46], "O257": [-0.54, -2.21, 2.2], "O218": [-1.62, 0.72, 2.95], "O260": [1.61, 3.09, -0.09], "Al163": [2.38, 2.33, -1.48], "O248": [2.91, -2.64, -0.04], "Al175": [1.62, -3.43, -1.28], "O207": [1.89, -3.74, 2.47], "O212": [1.35, -4.72, -0.1], "Al174": [4.69, -2.32, 1.16], "O228": [2.74, 4.29, 2.16], "Al173": [2.76, -4.81, 1.16], "O237": [4.29, -3.97, 2.01], "O234": [4.37, 4.96, 0.09]}}, "change of HSE06's formation energy in a cell of twice the area, eV": 0.08, "higher_forms_without_the_electronic_search": {"r²SCAN": [{"eV_higher": 0.27, "net_spin_moment_mu_B": 0, "new_bonds_angstrom": {"Al175–O217": 1.87, "Al175–O271": 1.92, "O248–O271": 1.27}, "broken_bonds_angstrom": {"Al152–O217": 2.39, "Al175–O248": 2.65}}, {"eV_higher": 0.63, "net_spin_moment_mu_B": 0, "new_bonds_angstrom": {"Al162–O271": 2.12, "Al175–O211": 1.95, "O230–O271": 1.46, "O259–O271": 1.46}, "broken_bonds_angstrom": {"Al162–O230": 2.63, "Al181–O211": 2.62}}, {"eV_higher": 0.88, "net_spin_moment_mu_B": 0, "new_bonds_angstrom": {"O259–O271": 1.42, "O270–O271": 1.52}, "broken_bonds_angstrom": {"Al151–O259": 3.0, "Al164–O259": 2.66}}, {"eV_higher": 1.12, "net_spin_moment_mu_B": 0, "new_bonds_angstrom": {"Al174–O271": 1.88, "O213–O271": 1.34}, "broken_bonds_angstrom": {"Al174–O213": 2.69}}]}}, {"charge": "+1", "formation_energy_eV": {"HSE06": -0.84, "HISS": -1.54, "r²SCAN": -0.05}, "in_HSE06": {"net_spin_moment_mu_B": 1, "atoms": [{"atom": "O271", "bonds_angstrom": {"O248": 1.286, "Al175": 1.911}, "bond_angles_degrees": [108.0], "iao_charge": -0.14}, {"atom": "O248", "bonds_angstrom": {"O271": 1.286, "Al174": 1.897, "Al173": 2.029}, "bond_angles_degrees": [107.4, 121.5, 128.9], "iao_charge": -0.2, "iao_charge_in_the_clean_stack": -0.91}, {"atom": "Al152", "bonds_angstrom": {"O255": 1.834, "O233": 1.867, "O261": 1.875, "O211": 1.944, "O266": 1.954}, "iao_charge": 1.27, "iao_charge_in_the_clean_stack": 1.26}, {"atom": "O217", "bonds_angstrom": {"Al197": 1.796, "Al175": 1.919, "Al194": 2.008}, "bond_angles_degrees": [91.0, 118.6, 130.7], "iao_charge": -0.86, "iao_charge_in_the_clean_stack": -0.89}, {"atom": "Al175", "bonds_angstrom": {"O212": 1.811, "O230": 1.844, "O271": 1.911, "O217": 1.919, "O261": 1.934}, "iao_charge": 1.29, "iao_charge_in_the_clean_stack": 1.34}], "new_bonds_angstrom": {"Al175–O217": 1.92, "Al175–O271": 1.91, "O248–O271": 1.29}, "broken_bonds_angstrom": {"Al152–O217": 2.33, "Al175–O248": 2.61}, "largest_move_of_a_host_atom_angstrom": {"within 5 Å": 0.71, "beyond": 0.09}, "hirshfeld_spins": {"O271": 0.51, "O248": 0.38}, "hyperfine_couplings_MHz": [{"atom": "O271", "isotope": "O-17", "isotropic": -52.0, "principal_values": [-251.7, 46.1, 49.6]}, {"atom": "O248", "isotope": "O-17", "isotropic": -46.0, "principal_values": [-197.5, 28.4, 31.2]}, {"atom": "O230", "isotope": "O-17", "isotropic": -9.4, "principal_values": [-19.1, -4.6, -4.5]}, {"atom": "O261", "isotope": "O-17", "isotropic": -4.3, "principal_values": [-8.8, -2.0, -2.0]}], "localised_orbitals": [{"eV": 3.66, "spin": "down", "filling": 0.0, "share_on_the_near_atoms": 0.95, "largest_shares": {"O271": 0.5, "O248": 0.38}}], "included_correction_for_periodic_images_eV": 0.1, "near_atoms_angstrom": {"O259": [-0.07, 0.04, 1.18], "Al164": [-0.71, -1.58, 0.48], "O230": [0.58, -1.72, -0.74], "Al162": [1.08, -0.25, -1.81], "O262": [-0.79, -0.07, -2.21], "Al168": [-0.87, 1.62, 1.54], "Al155": [-2.07, 0.46, -1.13], "O222": [-2.39, -0.71, 0.16], "O215": [-1.73, 1.89, -0.14], "O270": [2.58, 0.56, -0.86], "Al151": [-0.26, -0.54, 2.96], "O257": [-0.47, -2.2, 2.16], "O231": [1.1, 1.59, -2.46], "O218": [-1.6, 0.72, 2.96], "O260": [1.62, 3.11, -0.09], "Al163": [2.37, 2.26, -1.47], "Al175": [1.34, -3.28, -1.36], "O211": [2.05, -1.38, -2.9], "O271": [2.93, -2.4, -0.76], "Al197": [-1.8, -3.57, -1.85], "O217": [-0.14, -3.61, -2.53], "O248": [3.3, -2.95, 0.34], "O212": [1.33, -4.63, -0.15], "Al152": [1.62, -2.98, -3.93], "O255": [0.44, -1.92, -4.86], "O261": [2.49, -4.09, -2.69], "Al174": [4.85, -2.37, 1.27], "Al173": [2.78, -4.76, 1.1], "O233": [3.29, -2.7, -4.7], "Al194": [-0.59, -5.21, -3.65], "O266": [1.05, -4.72, -4.6]}}, "change of HSE06's formation energy in a cell of twice the area, eV": 0.02, "higher_forms_without_the_electronic_search": {"r²SCAN": [{"eV_higher": 0.43, "net_spin_moment_mu_B": 1, "new_bonds_angstrom": {"Al166–O263": 1.87, "Al166–O271": 2.02, "O270–O271": 1.31}, "broken_bonds_angstrom": {"Al166–O270": 2.81, "Al196–O263": 3.08}}, {"eV_higher": 0.67, "net_spin_moment_mu_B": 1, "new_bonds_angstrom": {"Al168–O271": 1.9, "O259–O271": 1.37}, "broken_bonds_angstrom": {"Al168–O259": 2.48}}, {"eV_higher": 0.7, "net_spin_moment_mu_B": 1, "new_bonds_angstrom": {"Al174–O271": 1.91, "O213–O271": 1.35}, "broken_bonds_angstrom": {"Al174–O213": 2.73}}, {"eV_higher": 0.73, "net_spin_moment_mu_B": 1, "new_bonds_angstrom": {"Al163–O271": 1.89, "Al166–O271": 1.83, "O270–O271": 1.38}, "broken_bonds_angstrom": {"Al163–O270": 2.76, "Al166–O270": 2.85}}, {"eV_higher": 0.83, "net_spin_moment_mu_B": 1, "new_bonds_angstrom": {"Al162–O271": 1.9, "Al175–O211": 2.12, "O230–O271": 1.43}, "broken_bonds_angstrom": {"Al162–O230": 2.6, "Al181–O211": 2.34}}, {"eV_higher": 0.89, "net_spin_moment_mu_B": 1, "new_bonds_angstrom": {"Al175–O217": 2.28, "O248–O271": 1.43}, "broken_bonds_angstrom": {"Al173–O248": 2.36}}]}}, {"charge": "0", "formation_energy_eV": {"HSE06": 1.1, "HISS": 0.97, "r²SCAN": 1.04}, "in_HSE06": {"net_spin_moment_mu_B": 0, "atoms": [{"atom": "O271", "bonds_angstrom": {"O259": 1.424, "Al164": 1.92, "Al162": 2.017, "Al155": 2.135}, "bond_angles_degrees": [87.6, 96.8, 97.0, 108.5, 126.3, 129.4], "iao_charge": -0.42}, {"atom": "Al164", "bonds_angstrom": {"O230": 1.794, "O257": 1.819, "O249": 1.823, "O271": 1.92, "O222": 1.963}, "iao_charge": 1.34, "iao_charge_in_the_clean_stack": 1.33}, {"atom": "O259", "bonds_angstrom": {"O271": 1.424, "Al168": 1.845, "Al151": 2.049}, "bond_angles_degrees": [90.0, 103.9, 118.7], "iao_charge": -0.44, "iao_charge_in_the_clean_stack": -0.92}], "new_bonds_angstrom": {"Al155–O271": 2.14, "Al162–O271": 2.02, "Al164–O271": 1.92, "O259–O271": 1.42}, "broken_bonds_angstrom": {"Al164–O259": 2.73}, "largest_move_of_a_host_atom_angstrom": {"within 5 Å": 0.67, "beyond": 0.18}, "included_correction_for_periodic_images_eV": -0.01, "near_atoms_angstrom": {"O271": [0.0, 0.0, 0.0], "O259": [0.41, 0.51, 1.26], "Al164": [-0.66, -1.79, 0.25], "Al162": [1.1, -0.37, -1.65], "Al155": [-1.83, 0.43, -1.01], "O230": [0.8, -2.06, -0.76], "O262": [-0.75, -0.35, -2.22], "O222": [-2.34, -0.78, 0.21], "O215": [-1.68, 1.92, -0.03], "Al168": [-0.8, 1.87, 1.61], "O270": [2.65, 0.53, -0.88], "O257": [-0.32, -2.01, 2.03], "Al151": [-0.2, -0.46, 2.96], "O231": [1.0, 1.55, -2.38], "O218": [-1.54, 0.76, 2.84], "O260": [1.6, 3.07, -0.05], "Al163": [2.31, 2.21, -1.44], "O249": [-1.55, -3.31, -0.21]}}, "change of HSE06's formation energy in a cell of twice the area, eV": 0.02, "higher_forms_without_the_electronic_search": {"HSE06": [{"eV_higher": 0.24, "net_spin_moment_mu_B": 0, "new_bonds_angstrom": {"Al168–O271": 1.83, "O259–O271": 1.43}, "broken_bonds_angstrom": {"Al168–O259": 2.48}}], "r²SCAN": [{"eV_higher": 0.17, "net_spin_moment_mu_B": 0, "new_bonds_angstrom": {"Al168–O271": 1.84, "O259–O271": 1.46}, "broken_bonds_angstrom": {"Al168–O259": 2.48}}, {"eV_higher": 0.38, "net_spin_moment_mu_B": 0, "new_bonds_angstrom": {"Al170–O271": 2.03, "Al172–O271": 2.02, "O259–O271": 1.48}, "broken_bonds_angstrom": {"Al164–O259": 2.46}}, {"eV_higher": 0.44, "net_spin_moment_mu_B": 0, "new_bonds_angstrom": {"Al172–O271": 1.77, "O213–O271": 1.51}}, {"eV_higher": 0.47, "net_spin_moment_mu_B": 0, "new_bonds_angstrom": {"Al175–O271": 1.82, "Al186–O271": 1.99, "O248–O271": 1.48}}, {"eV_higher": 0.63, "net_spin_moment_mu_B": 0, "new_bonds_angstrom": {"Al163–O271": 1.79, "Al166–O271": 1.76, "O270–O271": 1.46}, "broken_bonds_angstrom": {"Al163–O270": 2.71, "Al166–O270": 2.75}}, {"eV_higher": 0.67, "net_spin_moment_mu_B": 0, "new_bonds_angstrom": {"Al162–O271": 1.88, "Al166–O271": 1.95, "O270–O271": 1.47}, "broken_bonds_angstrom": {"Al162–O270": 2.83}}, {"eV_higher": 0.77, "net_spin_moment_mu_B": 2, "new_bonds_angstrom": {"O139–Al185": 2.23, "Al151–O271": 1.75, "Al159–O208": 1.89, "Al172–O271": 1.78}, "broken_bonds_angstrom": {"Al151–O208": 3.31}}, {"eV_higher": 0.83, "net_spin_moment_mu_B": 0, "new_bonds_angstrom": {"Al166–O271": 1.75, "O270–O271": 1.45}, "broken_bonds_angstrom": {"Al166–O270": 2.46}}, {"eV_higher": 0.91, "net_spin_moment_mu_B": 0, "new_bonds_angstrom": {"Al174–O271": 1.83, "O213–O271": 1.48}, "broken_bonds_angstrom": {"Al174–O213": 2.68}}]}}, {"charge": "−1", "formation_energy_eV": {"HSE06": 4.09, "HISS": 4.79, "r²SCAN": 2.8}, "in_HSE06": {"net_spin_moment_mu_B": 1, "atoms": [{"atom": "O271", "bonds_angstrom": {"Al151": 1.778, "Al172": 1.795}, "bond_angles_degrees": [161.6], "iao_charge": -0.55}, {"atom": "O138", "bonds_angstrom": {"Ga2": 1.935, "Ga9": 1.953, "Ga8": 1.988}, "bond_angles_degrees": [100.9, 124.1, 125.8], "iao_charge": -0.77, "iao_charge_in_the_clean_stack": -0.76}, {"atom": "Al192", "bonds_angstrom": {"O122": 1.822, "O229": 1.822, "O267": 1.824, "O236": 1.862}, "bond_angles_degrees": [92.0, 100.1, 102.1, 105.7, 120.8, 138.1], "iao_charge": 1.33, "iao_charge_in_the_clean_stack": 1.3}, {"atom": "Al151", "bonds_angstrom": {"O271": 1.778, "O229": 1.809, "O218": 1.814, "O257": 1.817, "O259": 1.954}, "iao_charge": 1.33, "iao_charge_in_the_clean_stack": 1.33}, {"atom": "O208", "bonds_angstrom": {"Al185": 1.809, "Al159": 1.865, "Al172": 2.0}, "bond_angles_degrees": [93.0, 108.2, 121.1], "iao_charge": -0.82, "iao_charge_in_the_clean_stack": -0.9}], "new_bonds_angstrom": {"Ga5–O252": 2.18, "O139–Al185": 2.21, "Al151–O271": 1.78, "Al159–O208": 1.86, "Al172–O271": 1.79}, "broken_bonds_angstrom": {"O138–Al192": 2.53, "Al151–O208": 3.21}, "largest_move_of_a_host_atom_angstrom": {"within 5 Å": 1.45, "beyond": 0.26}, "hirshfeld_spins": {"O271": 0.67, "O208": 0.2}, "hyperfine_couplings_MHz": [{"atom": "O271", "isotope": "O-17", "isotropic": -47.4, "principal_values": [-283.3, 70.1, 71.1]}, {"atom": "O208", "isotope": "O-17", "isotropic": -86.0, "principal_values": [-159.9, -49.3, -48.9]}, {"atom": "Al172", "isotope": "Al-27", "isotropic": -34.7, "principal_values": [-37.0, -35.8, -31.4]}, {"atom": "O259", "isotope": "O-17", "isotropic": -15.5, "principal_values": [-34.0, -6.4, -6.2]}], "localised_orbitals": [{"eV": 4.02, "spin": "down", "filling": 0.0, "share_on_the_near_atoms": 0.94, "largest_shares": {"O271": 0.64, "O208": 0.19}}], "included_correction_for_periodic_images_eV": 0.04, "near_atoms_angstrom": {"O259": [-0.16, 0.06, 0.92], "Al164": [-0.69, -1.63, 0.37], "Al162": [1.12, -0.28, -1.72], "O230": [0.78, -1.8, -0.68], "O262": [-0.75, -0.17, -2.16], "Al155": [-2.02, 0.46, -1.09], "Al168": [-0.8, 1.67, 1.45], "O222": [-2.41, -0.77, 0.1], "O215": [-1.7, 1.94, -0.2], "O270": [2.63, 0.58, -0.85], "Al151": [-0.22, -0.53, 2.78], "O231": [1.07, 1.58, -2.41], "O257": [-0.5, -2.19, 2.1], "O271": [1.5, -0.08, 2.72], "O218": [-1.5, 0.76, 2.87], "O260": [1.66, 3.12, -0.07], "Al163": [2.36, 2.27, -1.44], "Al172": [3.23, 0.09, 3.16], "O229": [-0.28, -1.03, 4.52], "O208": [2.05, 0.87, 4.57], "Al185": [1.22, -0.49, 5.43], "Al192": [-1.23, -2.44, 5.18], "O267": [0.05, -3.63, 4.66], "O236": [-2.7, -3.11, 4.25], "Al159": [3.45, 1.8, 5.37], "O122": [-1.9, -1.75, 6.73], "Ga2": [0.07, 4.99, 5.72], "O138": [-1.39, -4.41, 6.75], "Ga8": [-0.78, -2.92, 7.91], "Ga9": [-2.98, -5.0, 7.72]}}, "change of HSE06's formation energy in a cell of twice the area, eV": 0.03, "higher_forms_without_the_electronic_search": {"HSE06": [{"eV_higher": 0.14, "net_spin_moment_mu_B": 1, "new_bonds_angstrom": {"Ga5–O252": 2.24, "O139–Al185": 2.13, "Al151–O271": 1.77, "Al155–O259": 2.28, "Al159–O208": 1.92, "Al172–O271": 1.83}, "broken_bonds_angstrom": {"Al151–O208": 3.08, "Al151–O259": 2.78}}], "r²SCAN": [{"eV_higher": 0.11, "net_spin_moment_mu_B": 1, "new_bonds_angstrom": {"Ga5–O252": 2.24, "O139–Al185": 2.14, "Al151–O271": 1.76, "Al159–O208": 1.92, "Al162–O259": 2.23, "Al172–O271": 1.83}, "broken_bonds_angstrom": {"Al151–O208": 3.09, "Al151–O259": 2.79}}]}}, {"charge": "−2", "formation_energy_eV": {"HSE06": 6.43, "HISS": 7.75, "r²SCAN": 4.34}, "in_HSE06": {"net_spin_moment_mu_B": 0, "atoms": [{"atom": "O271", "bonds_angstrom": {"Al151": 1.676, "Al172": 1.699}, "bond_angles_degrees": [136.1], "iao_charge": -0.96}, {"atom": "Al151", "bonds_angstrom": {"O271": 1.676, "O229": 1.74, "O218": 1.777, "O257": 1.799}, "bond_angles_degrees": [102.3, 105.2, 108.8, 111.6, 111.9, 116.6], "iao_charge": 1.32, "iao_charge_in_the_clean_stack": 1.33}, {"atom": "O208", "bonds_angstrom": {"Al185": 1.82, "Al159": 1.834, "Al172": 1.875}, "bond_angles_degrees": [110.7, 112.1, 117.2], "iao_charge": -0.9, "iao_charge_in_the_clean_stack": -0.9}, {"atom": "O259", "bonds_angstrom": {"Al168": 1.891, "Al164": 1.954, "Al155": 2.004, "Al162": 2.06}, "bond_angles_degrees": [87.2, 91.0, 92.9, 93.2, 123.8, 144.8], "iao_charge": -0.86, "iao_charge_in_the_clean_stack": -0.92}, {"atom": "Al172", "bonds_angstrom": {"O271": 1.699, "O213": 1.799, "O258": 1.872, "O208": 1.875}, "bond_angles_degrees": [92.5, 101.0, 105.8, 106.8, 113.9, 132.5], "iao_charge": 1.34, "iao_charge_in_the_clean_stack": 1.36}, {"atom": "O252", "bonds_angstrom": {"Al159": 1.829, "Ga5": 1.939, "Ga1": 2.038}, "bond_angles_degrees": [92.7, 107.6, 111.5], "iao_charge": -0.83, "iao_charge_in_the_clean_stack": -0.9}], "new_bonds_angstrom": {"Ga5–O252": 1.94, "O139–Al185": 2.11, "Al151–O271": 1.68, "Al155–O259": 2.0, "Al159–O208": 1.83, "Al162–O259": 2.06, "Al172–O271": 1.7}, "broken_bonds_angstrom": {"Al151–O208": 3.22, "Al151–O259": 2.99, "Al172–O252": 2.72}, "largest_move_of_a_host_atom_angstrom": {"within 5 Å": 1.42, "beyond": 0.39}, "localised_orbitals": [{"eV": 1.03, "spin": "both", "filling": 1.0, "share_on_the_near_atoms": 0.41, "largest_shares": {"O234": 0.23, "O271": 0.22, "O248": 0.13, "O259": 0.06}}, {"eV": 1.34, "spin": "both", "filling": 1.0, "share_on_the_near_atoms": 0.86, "largest_shares": {"O271": 0.53, "O208": 0.11, "O213": 0.11}}], "included_correction_for_periodic_images_eV": 0.18, "near_atoms_angstrom": {"O259": [-0.21, 0.22, 0.08], "Al164": [-0.72, -1.65, 0.31], "Al162": [0.98, -0.26, -1.53], "O230": [0.76, -1.92, -0.66], "Al168": [-0.72, 1.61, 1.26], "Al155": [-1.84, 0.43, -1.05], "O262": [-0.78, -0.31, -2.31], "O222": [-2.43, -0.81, 0.11], "O271": [1.22, -0.16, 2.29], "O215": [-1.82, 2.0, -0.23], "O270": [2.61, 0.61, -0.85], "Al151": [-0.25, -0.64, 2.94], "O231": [0.96, 1.62, -2.37], "O218": [-1.47, 0.6, 2.58], "O257": [-0.58, -2.18, 2.07], "Al163": [2.3, 2.27, -1.46], "O260": [1.63, 3.15, -0.09], "Al172": [2.8, 0.06, 2.86], "O258": [3.44, 1.6, 2.0], "O213": [3.71, -1.44, 2.44], "O229": [-0.24, -1.07, 4.63], "O208": [2.2, 0.77, 4.48], "Al185": [1.33, -0.49, 5.46], "Al159": [3.51, 1.73, 5.34], "O252": [4.62, 0.36, 4.85], "Ga5": [-4.3, 0.58, 5.82], "Ga1": [4.16, -1.36, 5.84]}}, "change of HSE06's formation energy in a cell of twice the area, eV": 0.24, "higher_forms_without_the_electronic_search": {"HSE06": [{"eV_higher": 0.08, "net_spin_moment_mu_B": 0, "new_bonds_angstrom": {"Ga5–O252": 2.11, "Al151–O271": 1.71, "Al159–O208": 1.75, "Al172–O271": 1.79, "Al185–O271": 1.93}, "broken_bonds_angstrom": {"O135–Al185": 2.92, "O138–Al192": 2.52, "Al151–O208": 3.55}}], "r²SCAN": [{"eV_higher": 0.08, "net_spin_moment_mu_B": 0, "new_bonds_angstrom": {"Ga5–O252": 2.11, "Al151–O271": 1.71, "Al159–O208": 1.75, "Al172–O271": 1.79, "Al185–O271": 1.93}, "broken_bonds_angstrom": {"O135–Al185": 2.92, "O138–Al192": 2.48, "Al151–O208": 3.55}}]}}], "to_add_to_HSE06's_formation_energies_eV": {"with O from amorphous Al₂O₃ that is in equilibrium with the element Al": 5.0}, "agreement_of_the_functionals": {"formation_energies_of_one_sign": "5 of 5"}, "run_times": ["r²SCAN relaxation in our DFT code (270 atoms): 60 s on 16 vCPUs (AMD EPYC).", "search of the defect's forms with the learned potential PET-MAD, 2 runs (271 atoms): 298 to 346 s each on 16 vCPUs (AMD EPYC, Intel Xeon).", "r²SCAN single point with a search for lower states in our DFT code (270 atoms): 108 s on 16 vCPUs (AMD EPYC).", "r²SCAN rough single points on the proposed forms in our DFT code, 8 runs (271 atoms): 119 to 197 s each on 16 vCPUs (AMD EPYC 9755, Intel Xeon 6975P-C).", "r²SCAN relaxation in our DFT code, 44 runs (270 to 271 atoms): 10 to 35 s each on one H100.", "relaxations with a learned potential, and not DFT, 10 runs (271 atoms): 9 to 23 s each on one shared H100.", "r²SCAN single point with a search for lower states in our DFT code, 6 runs (271 atoms): 12 to 24 s each on one H100.", "HSE06 relaxation in our DFT code (270 atoms): 278 s on 16 vCPUs (AMD EPYC).", "HSE06 single point with a search for lower states in our DFT code (270 atoms): 558 s on 32 vCPUs (AMD EPYC).", "HSE06 relaxation in our DFT code, 14 runs (271 to 541 atoms): 16 to 94 s each on one H100.", "HSE06 single point with a search for lower states in our DFT code, 9 runs (271 atoms): 35 to 150 s each on one H100.", "HISS single point with a search for lower states in our DFT code, 5 runs (271 atoms): 51 to 60 s each on one H100.", "HISS single point with a search for lower states in our DFT code (270 atoms): 734 s on 32 vCPUs (AMD EPYC).", "TASK single point with a search for lower states in our DFT code, 5 runs (271 atoms): 12 to 22 s each on one H100.", "TASK single point with a search for lower states in our DFT code (270 atoms): 107 s on 16 vCPUs (AMD EPYC)."]}